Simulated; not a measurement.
{"property": "adsorption energy", "adsorbate": "NMe3", "adsorbate_name": "trimethylamine", "adsorbate_formula": "C3H9N", "surface": "bare monoclinic ZrO₂(-111)", "series": ["Adsorption of ammonia and the methylamines on bare monoclinic ZrO₂(-111), changing the number of methyl groups", "Adsorption of NMe3 on bare oxides, changing the oxide"], "definition": "The energy of the slab with one adsorbate, less those of the relaxed clean slab and the free adsorbate, so that a negative one means binding. It has no zero-point, thermal or spin–orbit term.", "method": "Plane-wave PAW DFT, with a dipole correction and Gaussian smearing of 0.01 eV, extrapolated to none. r²SCAN+rVV10 relaxed the slabs at a cutoff of 570 eV with the Γ point. rev-vdW-DF2, RPBE-D3, HSE06-D3 and ωB97M-V are self-consistent single points on those structures, at 510 eV (570 for ωB97M-V). D3 is the dftd3 library's, with zero damping for RPBE and Becke–Johnson damping for HSE06. The free adsorbate is in a box, at Γ, relaxed from a conformer that the learned potential OrbMol chose. The DFT code's cutoffs are the middle of a smooth edge, and its single points have its search for lower electronic states. The slab's runs have no spin, and that with the adsorbate was tested for a magnetic state.", "slab": "The slab was cut from the bulk crystal, with 3 trilayers, of which the lowest is held. Its back is bare and relaxed. Its cell has 72 O and 36 Zr, and one adsorbate on one side, which is 0.75 per nm².", "search": "The learned potential PET-MAD with D3 and another learned potential proposed poses from 240 starts and 48 further moves. DFT took a few steps in 7 trials, and went on to relax 4. The search was for the whole molecule, and didn't look for its reactions, whose products may lie much lower. Starts were put in contact, so a barrier may lie between the gas and a structure here.", "known_errors": "Against 25 measured energies of small molecules on bare MgO, TiO₂ and ZnO, r²SCAN+rVV10 passed our check. It missed them by 0.12 eV on average (20% of their mean), always binding too strongly, and changes between like cases by 0.08 eV (23%). The other methods' errors in the energies were 9% in rev-vdW-DF2, 17% in RPBE-D3, 24% in HSE06-D3 and 19% in ωB97M-V. In 76 adsorptions of molecules on silicon and, less often, its oxide and nitride, mostly weak ones, the mean differences from our values corrected to CCSD(T) were 8% (0.05 eV) for r²SCAN+rVV10, 10% for rev-vdW-DF2, 12% for ωB97M-V, 15% for RPBE-D3 and 17% for HSE06-D3. In 70 random cases, two searches that were at least as thorough as this one differed by over 0.05 eV in five (by up to 1.2 eV, or about 50%), and in a sixth only one of them found a minimum with the molecule whole. So a lower structure is missed in a few per cent or more. In 25 cases, 1.3 to 2 times the area moved the energy by 0.02 eV on average (1%), and 0.19 at most. In 27 cases on nine crystalline faces, a slab half as thick again moved it by 0.01 eV on average (1%) and 0.08 at most, but on rutile TiO₂(110) the thickness moved it by up to 0.3 eV (12%).", "adsorption_energy_eV": {"r²SCAN+rVV10": -1.46, "rev-vdW-DF2": -1.26, "RPBE-D3": -1.27, "HSE06-D3": -1.49, "ωB97M-V": -1.55}, "agreement": "The 5 functionals agree on the sign. They span 0.29 eV, or 20% of r²SCAN+rVV10's value.", "log10_of_the_desorption_rate_per_s": {"about": "Only an estimate, which takes the binding energy for the barrier. Its prefactor of 1e16 per second is assumed, and could be off by two or three powers of ten. Each 0.1 eV of error in the energy is about another, and r²SCAN+rVV10 mostly binds too strongly, so the true rate is probably higher, and may lie outside the range. A reaction may come first.", "150 °C": {"r²SCAN+rVV10": -1, "range_over_the_functionals": [-2, 1]}, "300 °C": {"r²SCAN+rVV10": 3, "range_over_the_functionals": [2, 5]}}, "in_r²SCAN+rVV10": {"geometry": {"about": "A bond here is a distance within 0.4 Å of the sum of two covalent radii, or 0.3 Å with H.", "binding": "Its N is bonded to 1 Zr of the surface.", "bonds_to_the_surface": {"adsorbate N (which had bonds to 3 C) to surface Zr (which had bonds to 6 O)": {"ang": [2.53], "bond_index_ICOBI": [0.3]}}, "height_of_its_lowest_N_over_the_outermost_O_ang": 1.2, "its_most_changed_bonds_free_and_adsorbed_ang": {"C–N": [[1.449, 1.478], [1.45, 1.475], [1.449, 1.474]]}, "angles_free_and_adsorbed_deg": {"at its bonded N": [[110.8, 110.8, 110.8], [107.4, 108.5, 108.7]]}, "largest_move_in_the_slab_but_for_H_ang": {"O": 0.15}, "shortest_distance_to_its_periodic_images_ang": 7.85}, "parts_of_the_energy_eV": {"straining_the_slab": 0.27, "straining_the_adsorbate": 0.06, "joining_the_two_in_those_shapes": -1.79}, "rVV10's_term_within_the_whole_eV": -0.44, "bader_charges_e": {"net_on_the_adsorbate's_atoms": 0.05, "at_its_closest_bonds_before_and_after": {"adsorbate N (which had bonds to 3 C)": [-1.03, -1.08], "surface Zr (which had bonds to 6 O)": [2.65, 2.65]}}, "dipole_of_the_free_adsorbate_debye": 0.49, "shift_of_the_vacuum_level_on_adsorption_eV": -0.68, "other_relaxed_structures": [{"binding": "Its N is bonded to 1 Zr of the surface.", "closest_bonds": ["adsorbate N (which had bonds to 3 C) to surface Zr (which had bonds to 6 O), 2.51 Å"], "energy_from_the_same_zero_eV": -1.38}, {"binding": "Its H is near enough to the surface's Zr for a long or partial bond.", "closest_bonds": ["adsorbate H (which had bonds to 1 C) to surface Zr (which had bonds to 6 O), 2.48 Å"], "energy_from_the_same_zero_eV": -0.59}], "structure": {"about": "In Å, from the slab's nearest atom, with z along the outward normal.", "cell_ang": [[11.97, 0.0, 0.0], [-4.981, 11.115, 0.0], [0.0, 0.0, 30.0]], "adsorbate": ["C 2.59 4.34 1.76", "N 1.53 3.49 1.19", "C 1.64 2.14 1.78", "C 0.24 4.08 1.61", "H 3.56 3.89 1.53", "H 2.53 5.35 1.36", "H 2.50 4.39 2.85", "H 0.91 1.47 1.33", "H 1.49 2.19 2.87", "H 2.64 1.76 1.58", "H 0.14 5.09 1.19", "H 0.18 4.15 2.70", "H -0.58 3.43 1.28"], "nearest_atoms_of_the_slab": ["O 0.00 0.00 0.00", "O 3.66 6.51 -0.46", "O 3.69 2.64 -0.58", "O -0.25 2.55 -1.01", "O 0.53 4.92 -1.28", "Zr 1.72 3.11 -1.30", "O 0.68 7.35 0.00", "Zr -1.47 4.32 -1.19", "O -2.67 2.78 -0.44", "Zr 4.83 4.59 -0.92", "O -2.07 6.40 -0.54", "Zr 1.79 6.57 -1.47", "O 6.35 3.70 0.00", "Zr 4.20 0.62 -1.16", "Zr -1.53 0.88 -0.93", "O 2.98 -0.93 -0.44", "O 2.12 1.10 -1.91", "O 2.93 4.66 -2.11", "Zr 1.11 -0.83 -1.43"]}}, "orbital_levels_from_the_vacuum_eV": {"about": "A thin slab's edges differ from a thick crystal's, and may be those of either face. An empty level within 1.2 eV of the vacuum is left out.", "r²SCAN+rVV10": {"clean_slab_over_the_whole_zone": {"highest_filled": -6.85, "lowest_empty": -2.74}, "free_adsorbate": {"highest_filled": -5.11}, "with_the_adsorbate_on_the_mesh": {"highest_filled": -6.2, "lowest_empty": -2.04, "shares_of_those_on_the_adsorbate": [0.0, 0.0]}}, "HSE06": {"clean_slab_over_the_whole_zone": {"highest_filled": -7.54, "lowest_empty": -2.34}, "free_adsorbate": {"highest_filled": -5.85}, "with_the_adsorbate_on_the_mesh": {"highest_filled": -6.89, "lowest_empty": -1.65, "shares_of_those_on_the_adsorbate": [0.0, 0.0]}}}, "runs_below": "They are those on the slab with its adsorbate, and any that ran out of memory. The references' had like inputs, and are left out with their warnings. The first steps were stopped after six on purpose, which the DFT code can call a failure.", "run_times": ["relaxations with a learned potential, and not DFT (121 atoms): 44 s on one shared H100.", "search for poses with the learned potential PET-MAD-S 1.6.0 and D3 (121 atoms): 1,316 s on 16 vCPUs (AMD EPYC).", "r²SCAN+rVV10 first steps from several poses in the DFT code, 2 runs (121 atoms): 670 to 1,057 s each on 8 vCPUs (Intel Xeon).", "r²SCAN+rVV10 relaxation, 2 runs (121 atoms): 76 to 95 s each on 8 vCPUs (Intel Xeon).", "r²SCAN+rVV10 single point, 3 runs (121 atoms): 355 to 628 s each on 8 vCPUs (Intel Xeon).", "rev-vdW-DF2 and RPBE single points (121 atoms): 159 s on 8 vCPUs (Intel Xeon).", "HSE06 single point (121 atoms): 580 s on 8 vCPUs (Intel Xeon).", "run in the DFT code that needed more memory: 2,095 s on 8 vCPUs (Intel Xeon).", "ωB97M-V single point (121 atoms): 3,715 s on 16 vCPUs (Intel Xeon)."]}